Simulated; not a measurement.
{"formula": "Cs2GeS4", "space_group": "C2/m", "property": "large polarons", "method": {"name": "r²SCAN+rVV10, by Fröhlich's model and Feynman's solution of it, from the band masses, the Born charges and the vibrations at Γ, with the response to a field in r²SCAN", "program": "dft", "known_error": "In our tests on six simple semiconductors and halides, the electrons' coupling lay within 20% of the value that follows from measurements in five (listed by Devreese, arXiv:cond-mat/0004497) and was half of it in CuCl (whose measured phonon we took from memory), and holes, edges of d or f bands and compounds of Pb, Bi or Po weren't tested."}, "notes": ["Masses are in electron masses, at the polar phonons' energy from each band edge, and α is the Fröhlich coupling. The model leaves out short-range forces, which can trap a carrier whatever its α.", "Here k is in the reciprocal vectors of the cell that is given.", "The remaining notes are on the crystal's structure and ground state.", "The gap in r²SCAN+rVV10 is typically 20 to 30% too narrow, by our tests."], "caution": "Some of these results are doubtful; see the notes after them.", "structure": {"cell": {"a": 14.688, "b": 7.335, "c": 9.768, "beta": 122.42}, "sites": [["Cs", "4i", 0.0841, 0, 0.3493], ["Cs", "4i", 0.336, 0, 0.2122], ["Ge", "4i", 0.3427, 0, 0.7968], ["S", "4i", 0.1858, 0, 0.765], ["S", "4i", 0.3744, 0, 0.6067], ["S", "8j", 0.0795, 0.2559, 0.0306]], "relaxed_in": "r²SCAN+rVV10", "starting_structure": "a measured one from the Crystallography Open Database"}, "values": {"electron_frohlich_coupling": null, "electron_polaron_binding_meV": null, "electron_polaron_mass_m_e": null, "hole_frohlich_coupling": 3.84, "hole_polaron_binding_meV": 79, "hole_polaron_mass_m_e": null, "mean_longitudinal_polar_phonon_meV": 19}, "ground_state": {"method": "r²SCAN+rVV10", "program": "dft", "energy_above_hull_meV_per_atom": 0, "magnetic_order": "none"}, "notes_on_the_results": {"notes": ["ε∞ is 3.68 and ε₀ is 6.28, and 1/ε∞ − 1/ε₀, as a mean over directions, is 0.113. The longitudinal polar modes that screen most lie between 11 and 51 meV. One mean stands for them only roughly.", "Electrons, at a point near k = (0.59, 0, −0.68): the conductivity mass is 0.83, and α uses ⟨√m⟩² = 0.91. Summed over the polar modes, α is 2.97, and with a mean phonon of 19 meV the length √(ħ/2mω) is 14.8 Å. The polaron is bound by 59.3 meV, and its mass is 1.7. With the band's anisotropy, the coupling is taken to add to the polaron's mass as α = 3.38 would in a round band. By direction and band, the masses run from about 0.49 to 1.8 or more, so one mass stands for them only roughly. None of these numbers for the electrons counts as a value, since in r²SCAN+rVV10 another valley at a point near k = (0.11, 0, 0), or a flat stretch of the band, lies within 0.05 eV of their edge, and the model leaves that out.", "Holes, at the zone-boundary point k = (1, 0, 0): the conductivity mass is 1.0, and α uses ⟨√m⟩² = 1.6. Summed over the polar modes, α is 3.84, and with a mean phonon of 20 meV the length √(ħ/2mω) is 11.1 Å. The polaron is bound by 79.5 meV, and its mass is 6.1. With the band's anisotropy, the coupling is taken to add to the polaron's mass as α = 5.77 would in a round band. By direction and band, the masses run from about 0.43 to 11 or more, so one mass stands for them only roughly. The polaron's mass counts as no value, since at so strong a coupling it rises steeply with any error in α, and the carrier may trap itself.", "The remaining notes are on the crystal's structure and ground state.", "Learned potentials relaxed some other structures of this formula and put them higher, and DFT didn't calculate them, so one may still be lower."]}, "run_times": {"this_property": ["r²SCAN+rVV10 finite-difference Γ-point phonons with their ground state (14 atoms, 36 k-points): 96 s on 16 vCPUs (AMD EPYC).", "r²SCAN DFPT permittivity and Born charges with their ground state (14 atoms, 36 k-points, further k-points of its own for the field's response): 20 s on 16 vCPUs (AMD EPYC).", "r²SCAN+rVV10 single point with band energies, 2 runs (14 atoms, 3×3×3 k-mesh): 11 s (bands at 105 k-points) and 20 s (bands at 197 k-points) on 16 vCPUs (AMD EPYC).", "r²SCAN+rVV10 single point with band energies, 3 runs (14 atoms, 3×3×3 k-mesh): from 9 s (bands at 1 k-point) to 11 s (bands at 11 k-points) on 4 vCPUs (AMD EPYC), summing to 30 s.", "Together these used 41 vCPU-minutes."]}}